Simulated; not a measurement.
{"material": "amorphous Ta₀.₉La₀.₁O₁.₇₅N₀.₄₄ on 4H-SiC", "family": "amorphous insulators on GaN and silicon carbide", "design": {"channel": "4H-SiC", "host": "Ta", "guest": "La", "share": 0.1, "nitrogen": 0.2}, "what": "one cell of amorphous Ta₀.₉La₀.₁O₁.₇₅N₀.₄₄", "formula": "La3Ta28N13O55", "method": "Quenched from the melt with the learned potential PET-MAD, which also gave the vibrations, and relaxed with its cell in r²SCAN (our DFT code). The gap with vibrations is from one snapshot, so its difference from the gap at rest is noisy. A gap is at Γ. It passes over one filled level for every 20 anions, and up to as many empty ones that are spread over fewer than ten atoms. The optical permittivity is from r²SCAN in VASP.", "check_against_measurements": {"summary": "Barriers for holes were compared with 18 photoemission values from three groups, mostly of simple oxides on GaN. A change of insulator within one group's values was 0.63 eV off, against 1.03 eV for predicting no change, but among the metal oxides alone it was hardly better than predicting no change. Barriers for electrons failed the same check (1.6 eV off, no better than no change), and oxynitrides, the interface's own dipole and the other properties are unchecked.", "properties": {"barrier for holes": {"bar": "missed, with an error in a change of 0.63 eV, where 0.5 was allowed and predicting no change gives 1.03", "least_change_taken_as_resolved": "0.65 eV"}}, "failed": {"barrier for electrons": "an error in a change of 1.63 eV, against a bar of 0.50 and 1.60 for predicting no change"}}, "known_limit": "Against 12 measured cases on GaN and SiC, ten of this method's conduction edges were within about 0.8 eV, as often high as low. MgO's was about 3 eV too low, and that of an oxide of Al and Ti 1.5 eV too high. So a change in the barrier for electrons between insulators was no better than predicting none.", "caveats": ["By our own rule, a cell is partly crystallised if its cations' strongest Bragg peak is over half a perfect crystal's. Glassy ones have 0.15 to 0.4 of it, and some lie between.", "The hybrid's gaps of these glasses can miss those of real films by about 2 eV either way. Silica's is 9.9 eV against a measured 8.9 (Afanas'ev and Stesmans, 2000), and MgO's barriers on GaN are 2.3 eV for holes and 0.1 for electrons, against a measured 1.2 and 2.8 (Supardan and colleagues, 2019)."], "quench_ps": 13.8, "partly_crystallised": false, "density_g_cm3": 7.617, "optical_permittivity_zz": 4.487, "gap_ev": {"r2scan": 3.002, "hse06": 3.829, "dielectric_dependent_pbe0": 4.368, "dielectric_dependent_pbe0_with_vibrations": 4.14}, "cations": {"La": {"anions_around": 7.333, "median_bond_angstrom": 2.496}, "Ta": {"anions_around": 5.714, "median_bond_angstrom": 1.99}}, "largest_force_left_ev_angstrom": 0.052, "structure_from_learned_potential": {"lattice_angstrom": [[11.279, 0.0, 0.0], [0.0, 11.279, 0.0], [0.0, 0.0, 11.279]], "sites_fractional": [["La", 0.9049, 0.1031, 0.9644], ["O", 0.0423, 0.565, 0.633], ["N", 0.49, 0.1885, 0.6647], ["O", 0.2238, 0.8348, 0.5983], ["Ta", 0.4888, 0.0286, 0.6175], ["Ta", 0.7722, 0.9042, 0.7608], ["Ta", 0.1941, 0.3651, 0.4922], ["Ta", 0.9696, 0.8711, 0.5011], ["O", 0.299, 0.2512, 0.4164], ["N", 0.3359, 0.2011, 0.9286], ["O", 0.4654, 0.8374, 0.5697], ["Ta", 0.8733, 0.0465, 0.2745], ["N", 0.0779, 0.7542, 0.429], ["O", 0.6511, 0.6973, 0.1342], ["N", 0.464, 0.0571, 0.4353], ["Ta", 0.3771, 0.3408, 0.0068], ["Ta", 0.6499, 0.2518, 0.3746], ["N", 0.7576, 0.2641, 0.5454], ["Ta", 0.3448, 0.5213, 0.7324], ["O", 0.8131, 0.1633, 0.1539], ["O", 0.3375, 0.7167, 0.3433], ["O", 0.2184, 0.5297, 0.1858], ["O", 0.5597, 0.3518, 0.4806], ["O", 0.6984, 0.3067, 0.7845], ["O", 0.6364, 0.9908, 0.6673], ["Ta", 0.4799, 0.7018, 0.45], ["O", 0.0274, 0.2426, 0.1181], ["O", 0.7356, 0.9817, 0.909], ["Ta", 0.2813, 0.0486, 0.8989], ["Ta", 0.761, 0.7679, 0.2826], ["La", 0.5632, 0.873, 0.0295], ["O", 0.0327, 0.0217, 0.5544], ["O", 0.8397, 0.3073, 0.9752], ["O", 0.1555, 0.0233, 0.0084], ["Ta", 0.1514, 0.675, 0.558], ["Ta", 0.6194, 0.5464, 0.1885], ["O", 0.0184, 0.7747, 0.6422], ["Ta", 0.0371, 0.1266, 0.6844], ["O", 0.3145, 0.4087, 0.5969], ["N", 0.783, 0.3371, 0.3153], ["Ta", 0.3615, 0.6222, 0.2062], ["N", 0.7223, 0.4391, 0.1067], ["O", 0.5204, 0.455, 0.7028], ["O", 0.4074, 0.733, 0.1019], ["O", 0.7128, 0.9162, 0.1957], ["Ta", 0.8559, 0.3352, 0.153], ["Ta", 0.5963, 0.3117, 0.6436], ["O", 0.4879, 0.0166, 0.1975], ["O", 0.3449, 0.6439, 0.5653], ["N", 0.6009, 0.6164, 0.5478], ["O", 0.912, 0.0478, 0.7582], ["O", 0.8425, 0.7189, 0.4489], ["Ta", 0.0727, 0.4035, 0.868], ["O", 0.6544, 0.7806, 0.7794], ["O", 0.377, 0.9625, 0.7384], ["Ta", 0.7701, 0.5851, 0.5063], ["Ta", 0.8924, 0.305, 0.4617], ["O", 0.8863, 0.7273, 0.1917], ["O", 0.4656, 0.4958, 0.1213], ["O", 0.9567, 0.9882, 0.1282], ["O", 0.1097, 0.3421, 0.336], ["N", 0.5895, 0.809, 0.3673], ["O", 0.0127, 0.2538, 0.8111], ["O", 0.0562, 0.2763, 0.5663], ["O", 0.1545, 0.8064, 0.1717], ["O", 0.6612, 0.537, 0.8778], ["Ta", 0.1251, 0.9623, 0.1798], ["O", 0.3923, 0.9489, 0.9636], ["Ta", 0.6875, 0.384, 0.9339], ["La", 0.0525, 0.6383, 0.2648], ["O", 0.5163, 0.2464, 0.2667], ["Ta", 0.3797, 0.15, 0.3089], ["N", 0.7946, 0.5925, 0.676], ["Ta", 0.9411, 0.6433, 0.748], ["O", 0.7216, 0.588, 0.3227], ["N", 0.4513, 0.6658, 0.7726], ["O", 0.8328, 0.8922, 0.6028], ["Ta", 0.1374, 0.3549, 0.1723], ["O", 0.3005, 0.291, 0.1653], ["O", 0.1882, 0.4389, 0.7644], ["Ta", 0.3512, 0.7919, 0.6911], ["O", 0.9804, 0.4521, 0.1708], ["O", 0.9386, 0.1701, 0.3649], ["O", 0.1782, 0.3913, 0.0004], ["N", 0.7092, 0.0897, 0.3596], ["O", 0.8822, 0.7901, 0.8216], ["O", 0.4962, 0.5744, 0.3187], ["N", 0.972, 0.5341, 0.8746], ["Ta", 0.6117, 0.6223, 0.7316], ["O", 0.8462, 0.9013, 0.368], ["O", 0.3724, 0.4593, 0.8882], ["Ta", 0.5843, 0.9761, 0.3242], ["O", 0.5456, 0.3142, 0.9862], ["O", 0.1718, 0.5254, 0.4507], ["O", 0.04, 0.9761, 0.3252], ["O", 0.1702, 0.0726, 0.7578], ["O", 0.8957, 0.4735, 0.4687], ["O", 0.2328, 0.6621, 0.7439], ["O", 0.2556, 0.057, 0.2415]]}, "structure_after_r2scan": {"lattice_angstrom": [[11.201, -0.121, 0.101], [-0.121, 11.163, 0.14], [0.101, 0.14, 11.417]], "sites_fractional": [["La", 0.9007, 0.1001, 0.9634], ["O", 0.0453, 0.56, 0.6298], ["N", 0.486, 0.1854, 0.6645], ["O", 0.2309, 0.8331, 0.5908], ["Ta", 0.4925, 0.0258, 0.6175], ["Ta", 0.7765, 0.9008, 0.7569], ["Ta", 0.1952, 0.365, 0.4893], ["Ta", 0.972, 0.8739, 0.4962], ["O", 0.2978, 0.2553, 0.4116], ["N", 0.3252, 0.2104, 0.9255], ["O", 0.4676, 0.8357, 0.5679], ["Ta", 0.8715, 0.0447, 0.2724], ["N", 0.0777, 0.7542, 0.4265], ["O", 0.6547, 0.7002, 0.1373], ["N", 0.4644, 0.0626, 0.4359], ["Ta", 0.3731, 0.345, 0.0065], ["Ta", 0.6478, 0.2552, 0.379], ["N", 0.7612, 0.2738, 0.5454], ["Ta", 0.3369, 0.518, 0.7331], ["O", 0.81, 0.162, 0.1513], ["O", 0.3364, 0.7178, 0.3492], ["O", 0.2159, 0.5314, 0.1925], ["O", 0.5623, 0.3556, 0.4872], ["O", 0.6959, 0.3027, 0.787], ["O", 0.6415, 0.9948, 0.6659], ["Ta", 0.4789, 0.6976, 0.4504], ["O", 0.0276, 0.2423, 0.1176], ["O", 0.736, 0.9737, 0.9081], ["Ta", 0.2858, 0.0511, 0.8976], ["Ta", 0.7599, 0.7677, 0.2858], ["La", 0.5713, 0.8833, 0.0365], ["O", 0.0397, 0.0204, 0.5564], ["O", 0.8432, 0.3115, 0.9724], ["O", 0.1642, 0.0139, 0.0105], ["Ta", 0.1536, 0.6762, 0.5524], ["Ta", 0.6178, 0.5453, 0.1884], ["O", 0.0211, 0.7736, 0.636], ["Ta", 0.0423, 0.1249, 0.6852], ["O", 0.304, 0.4014, 0.6045], ["N", 0.7836, 0.3371, 0.3119], ["Ta", 0.3592, 0.6284, 0.21], ["N", 0.7172, 0.4375, 0.1033], ["O", 0.515, 0.45, 0.7054], ["O", 0.409, 0.7443, 0.1074], ["O", 0.7164, 0.9247, 0.2011], ["Ta", 0.8524, 0.3355, 0.1489], ["Ta", 0.5958, 0.3114, 0.6475], ["O", 0.4896, 0.0295, 0.2036], ["O", 0.3445, 0.6374, 0.5684], ["N", 0.6012, 0.6131, 0.5461], ["O", 0.9146, 0.0408, 0.7587], ["O", 0.841, 0.7141, 0.4457], ["Ta", 0.0657, 0.3962, 0.8803], ["O", 0.6556, 0.7767, 0.7699], ["O", 0.3802, 0.9568, 0.7405], ["Ta", 0.7702, 0.5736, 0.5026], ["Ta", 0.8977, 0.3065, 0.4549], ["O", 0.8898, 0.7359, 0.1969], ["O", 0.4621, 0.5038, 0.1234], ["O", 0.9604, 0.9903, 0.1294], ["O", 0.0981, 0.3461, 0.3375], ["N", 0.5883, 0.8079, 0.3659], ["O", 0.0148, 0.2447, 0.8145], ["O", 0.0554, 0.2744, 0.5655], ["O", 0.1564, 0.8029, 0.1809], ["O", 0.6617, 0.5364, 0.8725], ["Ta", 0.1271, 0.9593, 0.1816], ["O", 0.41, 0.9696, 0.9613], ["Ta", 0.6873, 0.384, 0.9319], ["La", 0.0426, 0.6272, 0.275], ["O", 0.5172, 0.2613, 0.2704], ["Ta", 0.3819, 0.1525, 0.3076], ["N", 0.7956, 0.5812, 0.668], ["Ta", 0.9406, 0.6378, 0.7405], ["O", 0.7187, 0.5854, 0.3216], ["N", 0.4505, 0.6628, 0.7682], ["O", 0.8346, 0.8904, 0.6005], ["Ta", 0.1368, 0.3552, 0.175], ["O", 0.299, 0.291, 0.1656], ["O", 0.1825, 0.4344, 0.7762], ["Ta", 0.3512, 0.7892, 0.6918], ["O", 0.9795, 0.4524, 0.1627], ["O", 0.9351, 0.1677, 0.3641], ["O", 0.1775, 0.4021, 0.007], ["N", 0.7073, 0.0941, 0.3608], ["O", 0.8827, 0.7836, 0.8153], ["O", 0.4919, 0.5748, 0.3194], ["N", 0.9695, 0.5302, 0.8687], ["Ta", 0.6097, 0.6185, 0.7256], ["O", 0.8386, 0.9037, 0.3741], ["O", 0.3705, 0.4663, 0.8899], ["Ta", 0.5822, 0.9789, 0.3287], ["O", 0.5413, 0.3147, 0.9869], ["O", 0.179, 0.527, 0.4466], ["O", 0.0355, 0.9733, 0.3267], ["O", 0.1757, 0.0705, 0.7571], ["O", 0.9074, 0.4779, 0.4512], ["O", 0.2293, 0.6609, 0.7448], ["O", 0.2554, 0.0567, 0.2458]]}, "run_times": ["r²SCAN and HSE06 on the channel's crystal in our DFT code (8 atoms): 8 s on 16 vCPUs (Intel Xeon).", "melt, quench and vibrations of the glass with PET-MAD, 6 runs (99 atoms): 1,148 to 2,768 s each on 4 vCPUs (AMD EPYC, Intel Xeon).", "r²SCAN relaxation of the glass in our DFT code, 6 runs (99 atoms): 206 to 653 s each on 16 vCPUs (AMD EPYC, Intel Xeon).", "levels of the glass in our DFT code, once with HSE06 and twice with dielectric-dependent PBE0, 6 runs (99 atoms): 255 to 843 s each on 16 vCPUs (AMD EPYC).", "melt and quench of the insulator on the channel with PET-MAD, 10 runs (271 atoms): 678 to 1,965 s each on 16 vCPUs (AMD EPYC, Intel Xeon).", "r²SCAN relaxation of the stack in our DFT code, 10 runs (367 atoms): 216 to 543 s each on 16 vCPUs (AMD EPYC, Intel Xeon)."]}